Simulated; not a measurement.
{"formula": "BaHo2O4", "space_group": "Pnma", "property": "orbital make-up of the electronic states", "method": {"name": "r²SCAN, with Löwdin's projections of the states", "program": "our DFT code", "known_error": "In our tests on 61 crystals, our DFT code and VASP agreed within 0.05 eV on a centre and 1 point on a share nine times in ten, but another choice of orbitals often changes a share by 10 to 60% of itself, and typically moves a centre by 0.1 eV, or by 0.3 for an early metal's d and 0.7 for a metal's p."}, "notes": ["Our DFT code projects the states on free atoms' orbitals, made orthogonal by Löwdin's method, and our own script averages over energy, so counts and shares are approximate.", "A shell's centre is the mean energy of the middle 80% of its filled states, over all its element's atoms, and its marks are the means around their 10% and 90% points. Its count includes its share of the bonds, so a formally empty shell has one too.", "What a shell has below the lowest energy that is counted, as in the 2s bands of N, O and F, is left out, so its count can be short.", "Energies are from the valence-band top, and states are counted down to −12 eV, or −17 for Ba 5p. A shell may have gaps between its marks, so its centre is a mean and needn't be a level. Weight in a distant band can pull a mark far out, and the centre too.", "The shares of the highest filled and the lowest empty state are means over any states that are degenerate with them. Those within 0.3 eV can differ, since a flatter band nearby can outweigh that state.", "The rest of the states lies in shells that aren't named, such as most elements' outer s, or in no orbital, as between the atoms. Most metals' empty p shells aren't projected on, so their neighbours' counts and shares take in part of that weight.", "The empty d shell of Ba is projected on for the shares, and not for the counts.", "The d shells of Ba and Ho are wide enough to take in part of the neighbours' states, so their weight in the filled states can be too high.", "These states are calculated without spin–orbit coupling, which would split Ba 5p.", "The remaining notes are on the crystal's structure and ground state.", "Ho is calculated as trivalent, with its 4f electrons held in the core, so their moment and levels are left out. Its PAW file is pslibrary's, regenerated with an added f projector that was set by agreement with VASP.", "The gap in r²SCAN is usually too narrow, but the 4f levels that are left out, above all Pr's and Tb's, can really lie inside a wide gap, and make the real one narrower still."], "caution": "The crystal's structure or ground state is in some doubt; see the notes after the results.", "values": {"filled_shells": {"Ba 5p": {"electrons_per_atom": 5.9, "centre_eV": -10.64, "lower_mark_eV": -11.3, "upper_mark_eV": -9.2}, "Ho 5d": {"electrons_per_atom": 1.3, "centre_eV": -1.94, "lower_mark_eV": -3.3, "upper_mark_eV": -0.9}, "O 2p": {"electrons_per_atom": 5.1, "centre_eV": -1.33, "lower_mark_eV": -2.5, "upper_mark_eV": -0.4}}, "shares_within_0.3_eV_of_the_valence_band_top_percent": {"O 2p": 94, "Ho 5d": 2, "Ba 5d": 1, "the rest": 3}, "shares_within_0.3_eV_of_the_conduction_band_bottom_percent": {"Ba 5d": 58, "Ho 5d": 32, "O 2p": 6, "the rest": 5}, "shares_of_the_highest_filled_state_percent": {"O 2p": 96, "Ho 5d": 1, "the rest": 3}, "shares_of_the_lowest_empty_state_percent": {"Ba 5d": 58, "Ho 5d": 32, "O 2p": 5, "the rest": 5}}, "structure": {"cell": {"a": 10.371, "b": 3.432, "c": 12.053}, "sites": [["Ba", "4c", 0.2469, 0.25, 0.1492], ["Ho", "4c", 0.0736, 0.25, 0.3891], ["Ho", "4c", 0.0779, 0.25, 0.8913], ["O", "4c", 0.0701, 0.25, 0.5742], ["O", "4c", 0.2905, 0.25, 0.8423], ["O", "4c", 0.385, 0.25, 0.518], ["O", "4c", 0.4813, 0.25, 0.2828]], "relaxed_in": "r²SCAN", "starting_structure": "a calculated one from the Materials Project"}, "ground_state": {"method": "r²SCAN", "program": "our DFT code", "energy_above_hull_meV_per_atom": 0, "magnetic_order_without_4f_moments": "none"}, "notes_on_the_results": {"notes": ["The highest energy at which Ba 5p holds most of the states is −9.82 eV, and the next band begins 6.75 eV above that.", "The remaining notes are on the crystal's structure and ground state.", "Learned potentials relaxed some other structures of this formula and put them higher, and DFT didn't calculate them, so one may still be lower."]}, "run_times": {"this_property": ["Our DFT code, r²SCAN single point with density of states, 2 runs (28 atoms, 63 k-points, 480-point k-mesh for the density of states): 52 to 67 s each on 16 vCPUs (AMD EPYC).", "Of these, the runs added for the analysis of the shells (methods run: r²SCAN) used 14 vCPU-minutes.", "Of these, the runs added for the analysis of the band edges (methods run: r²SCAN) used 18 vCPU-minutes.", "A calculation may also rest on runs that weren't added for it."]}}